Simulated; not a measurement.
{"formula": "Na3FeO3", "space_group": "P2_1/c", "property": "electric field gradients and quadrupole couplings", "method": {"name": "r²SCAN+U (U = 2.5 eV on Fe)", "program": "dft", "known_error": "In our tests on 74 crystals, none a known magnet or with a U, 83 quadrupole couplings lay typically 10% from the measured ones, but small ones can be far off, and in four salts with nearly degenerate d orbitals Fe's Mössbauer splittings were mostly 1.6 to 3 times too large."}, "notes": ["The gradients are for atoms at rest. Vzz is the tensor's principal value of largest size. A coupling is the size of eQVzz/h, for the isotope's tabulated quadrupole moment Q (Stone, IAEA, INDC(NDS)-0833, 2021). A site's number counts its element's sites in the structure's order.", "The gradients are those of the magnetic state, whose order, uneven filling of the orbitals or slight distortion can give a site a gradient or an asymmetry that the structure's symmetry forbids. Where it makes a site's atoms differ, the largest is given. An NQR line leaves out the hyperfine field of that order, which would split it.", "The remaining notes are on the crystal's structure and ground state.", "In our tests on oxides, the gap in r²SCAN with a U missed measured ones by 0.5 eV on average, and was about as often too wide as too narrow.", "r²SCAN+U can choose the wrong magnetic order, or give one to a crystal that really has none."], "caution": "Some of these results are doubtful; see the notes after them.", "values": {"sites": {"Na1": {"Vzz_1e21_V_per_m2": 1.64, "asymmetry": 0.89, "Vzz_axis": "at 77° to its shortest bond (to O)", "isotope": "23Na", "quadrupole_coupling_size_MHz": 4.13, "highest_NQR_line_MHz": 2.32}, "Na2": {"Vzz_1e21_V_per_m2": 2.16, "asymmetry": 0.76, "Vzz_axis": "at 88° to its shortest bond (to O)", "isotope": "23Na", "quadrupole_coupling_size_MHz": 5.42, "highest_NQR_line_MHz": 2.96}, "Na3": {"Vzz_1e21_V_per_m2": 1.52, "asymmetry": 0.68, "Vzz_axis": "at 79° to its shortest bond (to O)", "isotope": "23Na", "quadrupole_coupling_size_MHz": 3.83, "highest_NQR_line_MHz": 2.06}, "Fe": {"Vzz_1e21_V_per_m2": -6.71, "asymmetry": 0.49}, "O1": {"Vzz_1e21_V_per_m2": 2.65, "asymmetry": 0.03, "isotope": "17O", "quadrupole_coupling_size_MHz": 1.64, "highest_NQR_line_MHz": 0.491}, "O2": {"Vzz_1e21_V_per_m2": 2.16, "asymmetry": 0.43, "isotope": "17O", "quadrupole_coupling_size_MHz": 1.34, "highest_NQR_line_MHz": 0.388}, "O3": {"Vzz_1e21_V_per_m2": 4.94, "asymmetry": 0.31, "isotope": "17O", "quadrupole_coupling_size_MHz": 3.06, "highest_NQR_line_MHz": 0.901}}}, "structure": {"cell": {"a": 5.761, "b": 12.558, "c": 6.152, "beta": 121.88}, "sites": [["Na", "4e", 0.035, 0.0155, 0.2794], ["Na", "4e", 0.0559, 0.2209, 0.694], ["Na", "4e", 0.4292, 0.0955, 0.1413], ["Fe", "4e", 0.4166, 0.6642, 0.7427], ["O", "4e", 0.049, 0.6275, 0.5478], ["O", "4e", 0.3209, 0.0625, 0.6974], ["O", "4e", 0.4686, 0.7297, 0.0458]], "relaxed_in": "r²SCAN+U (U = 2.5 eV on Fe)", "starting_structure": "a measured one from the Crystallography Open Database"}, "ground_state": {"method": "r²SCAN+U", "program": "dft", "energy_above_hull_meV_per_atom": 0, "magnetic_order": "antiferromagnetic"}, "notes_on_the_results": {"notes": ["Where the asymmetry is near 1, Vzz's sign and axis say little."]}, "run_times": {"this_property": ["r²SCAN+U single point with electric field gradients (56 atoms, 48 k-points, spin-polarised): 1.7 min on 16 vCPUs (AMD EPYC)."]}}